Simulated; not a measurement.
{"formula": "Na2Cd(SeO4)2·2H2O", "space_group": "P2_1/c", "property": "band gap under pressure", "method": {"name": "r²SCAN, from cells of slightly less and more volume with the shape and atoms relaxed, at 0 K", "program": "dft", "known_error": "In our tests of r²SCAN on nine mostly stiff crystals without moments, the gap's dE/d ln V was on average 1.0 eV from the measured one and its dE/dP 7 meV per GPa, though a soft crystal's error per GPa can be many times that."}, "notes": ["The remaining notes are on the crystal's structure and ground state.", "The gap in r²SCAN is typically 20 to 30% too narrow, by our tests."], "structure": {"cell": {"a": 5.96, "b": 13.264, "c": 5.804, "beta": 106.1}, "sites": [["Na", "4e", 0.422, 0.1221, 0.7565], ["Cd", "2a", 0, 0, 0], ["H", "4e", 0.1015, 0.2097, -0.003], ["H", "4e", 0.3129, 0.16, 0.182], ["Se", "4e", 0.2369, 0.6188, 0.0719], ["O", "4e", 0.023, 0.1694, 0.4908], ["O", "4e", 0.1966, 0.1476, 0.0271], ["O", "4e", 0.2553, 0.5397, 0.8564], ["O", "4e", 0.2905, 0.5541, 0.3261], ["O", "4e", 0.4461, 0.7019, 0.0902]], "relaxed_in": "r²SCAN", "starting_structure": "a measured one from the Crystallography Open Database"}, "values": {"gap_slope_with_pressure_meV_per_GPa": 45.9, "gap_slope_with_log_volume_eV": -1.78, "least_direct_gap_slope_with_log_volume_eV": -2.9, "hydrostatic_bulk_modulus_GPa": 38.7}, "ground_state": {"method": "r²SCAN", "program": "dft", "energy_above_hull_meV_per_atom": 0, "band_gap_eV": 3.89, "magnetic_order": "none"}, "notes_on_the_results": {"notes": ["With 2% less and more volume (steps of 0.02 in ln V), and the shape and atoms relaxed, the pressure changes by +0.85 and −0.70 GPa, which is a bulk modulus of 38.7 GPa. Each 1% of volume changes a by 0.22%, b by 0.36% and c by 0.39%, and the angles too.", "The r²SCAN gap changes by +36 meV when squeezed and by −35 meV when stretched, so dE/d ln V is −1.78 eV and dE/dP is 45.9 meV per GPa.", "The least direct gap changes by +60 meV when squeezed and by −56 meV when stretched, so its dE/d ln V is −2.90 eV and its dE/dP is 74.8 meV per GPa."]}, "run_times": {"this_property": ["r²SCAN relaxation in a fixed cell, 7 runs (38 atoms, 96 k-points): from 34 s (4 steps) to 1.9 min (5 steps) on 16 vCPUs, summing to 6.9 min.", "r²SCAN single point with band energies, 3 runs (38 atoms, 20 k-points, bands at 33 k-points): 16 to 20 s each on 16 vCPUs (Intel Xeon), summing to 56 s.", "Together these used 2.1 vCPU-hours."]}}